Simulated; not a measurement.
{"material": "amorphous Al₀.₈Er₀.₂O₁.₅ on monolayer WSe₂", "family": "amorphous insulators on monolayer channels", "design": {"channel": "WSe2", "host": "Al", "guest": "Er", "share": 0.2, "nitrogen": 0}, "what": "one periodic stack of amorphous Al₀.₈Er₀.₂O₁.₅ and monolayer WSe₂, with two interfaces", "formula": "Al45Er11W12H8O88Se24", "method": "A stack is periodic, with one perfect trigonal prismatic sheet of 12 formula units between the two faces of a film of the insulator. The film was melted and quenched alone by the learned potential PET-MAD, with every mass set to 25 u, and four hydrogens on each face, which extra anions balance (two H₂O in an oxide). Restraints kept it within 21 Å, the anions apart, and each hydrogen on an anion near its face. That potential, with D3's dispersion, laid the sheet on the film and set the stack's height. Then r²SCAN+rVV10 relaxed its atoms for up to about eight steps at Γ, and r²SCAN at one other k-point lined up the sheet and the film's middle by the potentials at their atoms. The insulator's edges are medians over 6 cells of the glass alone, which PET-MAD quenched and r²SCAN relaxed. They are from PBE0 with 1/ε∞ of exact exchange, in one snapshot of PET-MAD's zero-point and 300 K vibrations. The sheet is cut from the 2H crystal, as r²SCAN+rVV10 relaxes that. Its edges are the free sheet's in HSE06, each moved as spin–orbit coupling moves r²SCAN's. The code is our DFT code, but for the crystal, the spin–orbit shifts and the glass's ε∞, which are VASP's.", "check_against_measurements": {"summary": "This method failed its check, against 20 barriers for holes by photoemission on MoS₂ and WS₂ of one or more layers. A change of insulator was 1.31 eV off (root mean square), where 0.5 was allowed and predicting no change gives 1.28. The values were 1.0 eV off, and the worst, one each of TiO₂ and ZnO, 2.5 eV. Three changes of channel on silica were 0.95 eV off, against 0.57. Six conduction edges by internal photoemission were from 0.4 eV too low to 1.4 eV too high. These figures are from before hydrogen was tethered to the anions in the melt. The channel's gap, which the barrier for electrons subtracts, is unchecked, as are the density, the permittivity and the bonds.", "properties": {}}, "known_limit": "Where our DFT code holds a lanthanide's 4f shell in the core, it uses pslibrary's PAW files with an added f projector. That projector was set by agreement with VASP, so a repeat in VASP isn't wholly independent.", "caveats": ["The barriers rest on the dipoles of the film's faces, which the potential and the assumed amount of hydrogen set, and the standard errors leave that out. The potential feels no long-range field, and nothing keeps a film unpolarised. So a stack's barriers are for the film's middle, between faces whose own can differ by 2 eV. An insulator that is grown on a sheet may meet it quite differently, and its screening of the sheet's gap isn't included.", "A stack has a gap if r²SCAN gives it over 0.3 eV at its one k-point. The others are averaged in, and the mean is unsound if they are the majority.", "The learned potential treated Er as Y. DFT has Er with its 4f shell in the core, so the edges leave out any 4f levels.", "By our own rule, a cell is partly crystallised if its cations' strongest Bragg peak is over half a perfect crystal's. Glassy ones have 0.15 to 0.4 of it, and some lie between.", "The hybrid's gaps of these glasses can miss those of real films by about 2 eV either way. Silica's is 9.9 eV against a measured 8.9 (Afanas'ev and Stesmans, 2000).", "The quick quench leaves defects in some films, such as molecules of water, or silicon with under four anions."], "this_stack": {"electron_barrier_ev": 1.7, "hole_barrier_ev": 3.375, "r2scan_gap_at_one_k_point_ev": 2.279}, "mean_of_all_stacks": {"electron_barrier_ev": 1.662, "hole_barrier_ev": 3.405, "percent_with_a_gap": 100.0}, "partly_crystallised": false, "strongest_bragg_peak_of_the_cations": 0.184, "closest_pair_across_without_hydrogen": {"atoms": "Se–O", "angstrom": 3.06}, "hydrogens_on_no_anion": 0, "oxygens_with_two_or_more_hydrogens": 1, "quench_ps": 13.8, "structure_from_learned_potential": {"lattice_angstrom": [[11.424, 0.0, 0.0], [-5.712, 9.894, 0.0], [0.0, 0.0, 25.614]], "sites_fractional": [["W", 0.149, 0.6495, 0.0739], ["Se", 0.8176, 0.3173, 0.0085], ["Se", 0.8186, 0.3188, 0.1386], ["W", 0.3178, 0.9858, 0.0742], ["Se", 0.9846, 0.6511, 0.0084], ["Se", 0.9834, 0.6511, 0.1386], ["W", 0.1514, 0.1514, 0.0736], ["Se", 0.82, 0.8196, 0.0077], ["Se", 0.8179, 0.8178, 0.1381], ["W", 0.3178, 0.4843, 0.073], ["Se", 0.9852, 0.1515, 0.0084], ["Se", 0.9843, 0.151, 0.1385], ["W", 0.4849, 0.8189, 0.0741], ["Se", 0.151, 0.4845, 0.0084], ["Se", 0.1503, 0.4835, 0.138], ["W", 0.4852, 0.3181, 0.0733], ["Se", 0.152, 0.9851, 0.0087], ["Se", 0.1504, 0.9847, 0.1388], ["W", 0.6543, 0.6516, 0.0721], ["Se", 0.3181, 0.3177, 0.0084], ["Se", 0.3187, 0.3186, 0.1382], ["W", 0.8189, 0.9849, 0.0735], ["Se", 0.4849, 0.6525, 0.0083], ["Se", 0.4897, 0.6532, 0.1361], ["W", 0.6514, 0.1523, 0.0741], ["Se", 0.3162, 0.8171, 0.0109], ["Se", 0.3169, 0.8171, 0.1387], ["W", 0.8177, 0.4845, 0.0732], ["Se", 0.4846, 0.1504, 0.0085], ["Se", 0.4849, 0.1522, 0.1391], ["W", 0.9846, 0.8181, 0.0734], ["Se", 0.6516, 0.4834, 0.0076], ["Se", 0.6519, 0.4854, 0.138], ["W", 0.9843, 0.3177, 0.0733], ["Se", 0.6498, 0.9843, 0.0098], ["Se", 0.6525, 0.9856, 0.1386], ["O", 0.7566, 0.8604, 0.3667], ["O", 0.2917, 0.0526, 0.4906], ["O", 0.7694, 0.318, 0.4738], ["Al", 0.6594, 0.129, 0.667], ["O", 0.3372, 0.5719, 0.2342], ["O", 0.8624, 0.2303, 0.8062], ["O", 0.0661, 0.1325, 0.788], ["Al", 0.0023, 0.1163, 0.2919], ["Er", 0.1432, 0.9968, 0.8209], ["O", 0.327, 0.7778, 0.5881], ["Al", 0.4986, 0.8754, 0.5735], ["O", 0.0543, 0.332, 0.4612], ["O", 0.0028, 0.963, 0.5454], ["Al", 0.265, 0.7854, 0.8369], ["O", 0.7776, 0.1004, 0.7044], ["O", 0.54, 0.3205, 0.4999], ["Al", 0.8896, 0.4333, 0.6028], ["Al", 0.3647, 0.9357, 0.7303], ["Al", 0.9403, 0.3757, 0.4906], ["O", 0.5149, 0.4288, 0.8489], ["Al", 0.7195, 0.4315, 0.4983], ["O", 0.3434, 0.114, 0.855], ["O", 0.6309, 0.956, 0.8065], ["O", 0.7736, 0.7334, 0.5828], ["O", 0.7521, 0.8281, 0.7802], ["O", 0.3921, 0.9406, 0.3306], ["O", 0.0117, 0.6102, 0.7397], ["Al", 0.7673, 0.0294, 0.3737], ["O", 0.4802, 0.3079, 0.6628], ["O", 0.0339, 0.2846, 0.272], ["Al", 0.8386, 0.5116, 0.7239], ["Er", 0.0875, 0.7199, 0.6619], ["O", 0.0653, 0.8265, 0.4568], ["O", 0.3697, 0.8305, 0.892], ["O", 0.3007, 0.3965, 0.7375], ["Al", 0.5396, 0.0099, 0.2882], ["Al", 0.4696, 0.1364, 0.4955], ["O", 0.8189, 0.2056, 0.3962], ["O", 0.7817, 0.3418, 0.7421], ["Er", 0.5203, 0.5047, 0.7615], ["O", 0.6066, 0.704, 0.2777], ["O", 0.4539, 0.6574, 0.7727], ["O", 0.8778, 0.497, 0.8321], ["O", 0.556, 0.8334, 0.5141], ["O", 0.8256, 0.8591, 0.6745], ["Al", 0.9128, 0.8932, 0.6072], ["O", 0.0601, 0.8935, 0.6385], ["Al", 0.4646, 0.4242, 0.5133], ["Al", 0.7856, 0.3303, 0.8157], ["Al", 0.5647, 0.5444, 0.3114], ["O", 0.1666, 0.1422, 0.2933], ["O", 0.6866, 0.3527, 0.3727], ["O", 0.5362, 0.5656, 0.677], ["O", 0.2363, 0.4773, 0.5562], ["O", 0.0514, 0.3432, 0.7244], ["Al", 0.6999, 0.342, 0.3008], ["O", 0.5629, 0.7595, 0.5994], ["Al", 0.7401, 0.9531, 0.6614], ["O", 0.2188, 0.7467, 0.3947], ["Al", 0.7381, 0.8715, 0.2989], ["Al", 0.6884, 0.235, 0.4141], ["O", 0.1843, 0.3112, 0.3795], ["Al", 0.9624, 0.6593, 0.4392], ["Al", 0.2089, 0.2182, 0.4329], ["O", 0.5624, 0.5956, 0.4982], ["O", 0.7435, 0.062, 0.896], ["O", 0.8538, 0.5272, 0.6557], ["Al", 0.7346, 0.5264, 0.3782], ["Al", 0.2263, 0.4411, 0.4908], ["Al", 0.4824, 0.2615, 0.8351], ["O", 0.1106, 0.7882, 0.837], ["O", 0.3052, 0.1761, 0.3907], ["O", 0.3173, 0.5777, 0.655], ["O", 0.0705, 0.5596, 0.6122], ["O", 0.7832, 0.2618, 0.6298], ["O", 0.7579, 0.6061, 0.7372], ["O", 0.6788, 0.4881, 0.2996], ["O", 0.0625, 0.0785, 0.4604], ["O", 0.8082, 0.0857, 0.5145], ["O", 0.7717, 0.8405, 0.4854], ["Al", 0.2393, 0.6015, 0.5961], ["O", 0.8724, 0.4069, 0.2902], ["Al", 0.1371, 0.2512, 0.7382], ["Er", 0.8518, 0.0349, 0.8274], ["O", 0.3792, 0.9169, 0.7968], ["Al", 0.4416, 0.1941, 0.7117], ["O", 0.1828, 0.6171, 0.8153], ["Al", 0.8237, 0.1566, 0.5808], ["O", 0.6413, 0.9592, 0.4234], ["O", 0.385, 0.6834, 0.3269], ["O", 0.9481, 0.1209, 0.3573], ["Er", 0.2192, 0.4722, 0.3064], ["O", 0.9226, 0.618, 0.3696], ["Al", 0.9046, 0.0009, 0.4993], ["Al", 0.636, 0.9972, 0.4878], ["O", 0.129, 0.9191, 0.3383], ["O", 0.7837, 0.4706, 0.5608], ["O", 0.2728, 0.7758, 0.7044], ["O", 0.7838, 0.5603, 0.4506], ["O", 0.8844, 0.9652, 0.2642], ["O", 0.5202, 0.1174, 0.4318], ["O", 0.9781, 0.9696, 0.8745], ["Al", 0.1182, 0.0018, 0.6937], ["O", 0.6122, 0.5796, 0.3782], ["O", 0.5934, 0.1799, 0.2804], ["O", 0.8679, 0.0366, 0.6099], ["Er", 0.3004, 0.9774, 0.4005], ["O", 0.6336, 0.0089, 0.6172], ["Er", 0.3347, 0.3758, 0.6446], ["Al", 0.2822, 0.2571, 0.3362], ["Al", 0.8793, 0.2553, 0.7378], ["Al", 0.0046, 0.2806, 0.3905], ["O", 0.2966, 0.5764, 0.4481], ["O", 0.929, 0.3314, 0.5563], ["Er", 0.6022, 0.7388, 0.4265], ["O", 0.4821, 0.8745, 0.243], ["O", 0.0649, 0.4611, 0.371], ["Al", 0.2863, 0.764, 0.3303], ["Al", 0.9895, 0.5393, 0.3268], ["O", 0.5357, 0.0436, 0.5288], ["Al", 0.0282, 0.6225, 0.809], ["Al", 0.165, 0.5888, 0.4226], ["O", 0.0185, 0.8838, 0.7436], ["O", 0.1456, 0.6379, 0.2957], ["Al", 0.8409, 0.7894, 0.7345], ["Al", 0.4642, 0.7249, 0.2637], ["Er", 0.2407, 0.5653, 0.7403], ["O", 0.6265, 0.2428, 0.8451], ["Al", 0.5947, 0.82, 0.767], ["O", 0.5134, 0.0848, 0.7034], ["Al", 0.6501, 0.744, 0.5394], ["Al", 0.4969, 0.6896, 0.6596], ["O", 0.3029, 0.3392, 0.4822], ["O", 0.2797, 0.0358, 0.7209], ["Er", 0.5457, 0.0262, 0.8614], ["O", 0.025, 0.5522, 0.4659], ["O", 0.6767, 0.991, 0.3128], ["O", 0.3911, 0.4171, 0.3087], ["O", 0.1533, 0.1683, 0.6817], ["O", 0.4709, 0.433, 0.5802], ["Al", 0.1141, 0.9677, 0.4956], ["O", 0.5836, 0.8394, 0.6982], ["Er", 0.6698, 0.5297, 0.6212], ["O", 0.4823, 0.2896, 0.768], ["H", 0.0343, 0.8576, 0.3444], ["H", 0.1378, 0.9974, 0.3167], ["H", 0.958, 0.3025, 0.2711], ["H", 0.3589, 0.5215, 0.2098], ["H", 0.5336, 0.4689, 0.8831], ["H", 0.787, 0.1067, 0.928], ["H", 0.9482, 0.9104, 0.9044], ["H", 0.3387, 0.8005, 0.9273]]}, "structure_after_r2scan": {"lattice_angstrom": [[11.424, 0.0, 0.0], [-5.712, 9.894, 0.0], [0.0, 0.0, 25.614]], "sites_fractional": [["W", 0.1509, 0.5897, 0.0742], ["Se", 0.8192, 0.2578, 0.0093], ["Se", 0.8197, 0.2582, 0.1394], ["W", 0.3196, 0.9259, 0.074], ["Se", 0.986, 0.5914, 0.0086], ["Se", 0.9856, 0.5914, 0.1396], ["W", 0.1529, 0.0916, 0.0736], ["Se", 0.8214, 0.7595, 0.0083], ["Se", 0.8202, 0.7581, 0.1391], ["W", 0.3189, 0.4239, 0.0734], ["Se", 0.9858, 0.0912, 0.0085], ["Se", 0.9867, 0.0915, 0.1394], ["W", 0.4869, 0.7586, 0.0747], ["Se", 0.152, 0.4242, 0.0085], ["Se", 0.1517, 0.4232, 0.1389], ["W", 0.4867, 0.2582, 0.0734], ["Se", 0.1532, 0.9251, 0.0084], ["Se", 0.1531, 0.9256, 0.1393], ["W", 0.6554, 0.5912, 0.073], ["Se", 0.3195, 0.258, 0.0082], ["Se", 0.3197, 0.258, 0.1389], ["W", 0.8198, 0.925, 0.0741], ["Se", 0.4868, 0.592, 0.0087], ["Se", 0.4896, 0.5904, 0.1374], ["W", 0.6524, 0.0905, 0.0745], ["Se", 0.3187, 0.7567, 0.0105], ["Se", 0.3179, 0.7583, 0.1391], ["W", 0.8194, 0.4252, 0.074], ["Se", 0.4871, 0.091, 0.0083], ["Se", 0.486, 0.0919, 0.1394], ["W", 0.9871, 0.7586, 0.0739], ["Se", 0.6535, 0.4242, 0.0079], ["Se", 0.6529, 0.4245, 0.1391], ["W", 0.9862, 0.2574, 0.0739], ["Se", 0.6519, 0.9234, 0.0094], ["Se", 0.654, 0.9249, 0.14], ["O", 0.7587, 0.878, 0.3664], ["O", 0.2936, 0.0669, 0.4902], ["O", 0.7687, 0.3329, 0.4732], ["Al", 0.6599, 0.1405, 0.6664], ["O", 0.3362, 0.5919, 0.2351], ["O", 0.8568, 0.2391, 0.8068], ["O", 0.059, 0.1426, 0.7875], ["Al", 0.0049, 0.1355, 0.2924], ["Er", 0.1315, 0.0057, 0.8209], ["O", 0.3282, 0.7872, 0.5888], ["Al", 0.4997, 0.8834, 0.575], ["O", 0.0532, 0.3472, 0.4607], ["O", 0.0045, 0.9755, 0.5458], ["Al", 0.2629, 0.8018, 0.8357], ["O", 0.7786, 0.113, 0.7043], ["O", 0.5396, 0.3362, 0.4992], ["Al", 0.8877, 0.4474, 0.6031], ["Al", 0.3644, 0.9454, 0.7291], ["Al", 0.9399, 0.3918, 0.4898], ["O", 0.507, 0.4372, 0.8458], ["Al", 0.7188, 0.4466, 0.4976], ["O", 0.3312, 0.125, 0.8505], ["O", 0.6293, 0.9656, 0.8062], ["O", 0.7733, 0.7444, 0.5826], ["O", 0.7548, 0.8452, 0.7801], ["O", 0.394, 0.9606, 0.3325], ["O", 0.0065, 0.6232, 0.7391], ["Al", 0.7696, 0.0471, 0.374], ["O", 0.4763, 0.3155, 0.66], ["O", 0.0387, 0.3065, 0.2747], ["Al", 0.8337, 0.523, 0.7239], ["Er", 0.0853, 0.7304, 0.6643], ["O", 0.0664, 0.8436, 0.4557], ["O", 0.3661, 0.8515, 0.8916], ["O", 0.3013, 0.4085, 0.7375], ["Al", 0.5398, 0.0289, 0.2892], ["Al", 0.4717, 0.1522, 0.4949], ["O", 0.8195, 0.2242, 0.3944], ["O", 0.7807, 0.3535, 0.7419], ["Er", 0.5179, 0.5134, 0.7606], ["O", 0.6063, 0.7232, 0.2777], ["O", 0.4546, 0.6666, 0.7717], ["O", 0.8773, 0.5065, 0.8318], ["O", 0.561, 0.8503, 0.5153], ["O", 0.8257, 0.8709, 0.6743], ["Al", 0.9134, 0.9034, 0.6073], ["O", 0.0586, 0.902, 0.6391], ["Al", 0.4638, 0.4398, 0.5127], ["Al", 0.7803, 0.3401, 0.8156], ["Al", 0.5656, 0.5645, 0.3116], ["O", 0.1686, 0.1602, 0.2929], ["O", 0.686, 0.3699, 0.3726], ["O", 0.5351, 0.5724, 0.6768], ["O", 0.2318, 0.4881, 0.557], ["O", 0.0528, 0.3584, 0.7263], ["Al", 0.7009, 0.3612, 0.3006], ["O", 0.5624, 0.767, 0.5996], ["Al", 0.7408, 0.9652, 0.6614], ["O", 0.2205, 0.7662, 0.3954], ["Al", 0.7392, 0.89, 0.2987], ["Al", 0.6875, 0.2505, 0.4131], ["O", 0.1864, 0.3303, 0.3789], ["Al", 0.9618, 0.676, 0.4391], ["Al", 0.2088, 0.2348, 0.4323], ["O", 0.5634, 0.6109, 0.4971], ["O", 0.7338, 0.0656, 0.896], ["O", 0.8471, 0.5385, 0.6556], ["Al", 0.7348, 0.5438, 0.3777], ["Al", 0.2246, 0.456, 0.4913], ["Al", 0.475, 0.2695, 0.8322], ["O", 0.1077, 0.8019, 0.8351], ["O", 0.3046, 0.192, 0.3901], ["O", 0.3171, 0.5864, 0.656], ["O", 0.0685, 0.5719, 0.615], ["O", 0.7835, 0.2736, 0.6291], ["O", 0.7545, 0.6183, 0.7391], ["O", 0.679, 0.5071, 0.3], ["O", 0.0653, 0.0948, 0.4613], ["O", 0.8125, 0.1014, 0.515], ["O", 0.7747, 0.8552, 0.4858], ["Al", 0.2369, 0.6117, 0.5978], ["O", 0.8733, 0.4265, 0.2902], ["Al", 0.1368, 0.2635, 0.7385], ["Er", 0.8462, 0.0455, 0.8277], ["O", 0.3814, 0.9304, 0.7958], ["Al", 0.4404, 0.2037, 0.7095], ["O", 0.1837, 0.6331, 0.8136], ["Al", 0.8301, 0.1742, 0.5805], ["O", 0.647, 0.9764, 0.4248], ["O", 0.3861, 0.7021, 0.3286], ["O", 0.9507, 0.1375, 0.3583], ["Er", 0.2231, 0.4933, 0.308], ["O", 0.9232, 0.6347, 0.3695], ["Al", 0.9076, 0.0156, 0.4999], ["Al", 0.6394, 0.0141, 0.4892], ["O", 0.1322, 0.9357, 0.3385], ["O", 0.7819, 0.4843, 0.5606], ["O", 0.2698, 0.7826, 0.7051], ["O", 0.7835, 0.5762, 0.4504], ["O", 0.8851, 0.9859, 0.2643], ["O", 0.5189, 0.133, 0.4306], ["O", 0.9681, 0.9768, 0.873], ["Al", 0.1185, 0.0137, 0.6935], ["O", 0.6145, 0.5999, 0.3783], ["O", 0.5943, 0.1987, 0.2804], ["O", 0.8692, 0.0503, 0.61], ["Er", 0.2997, 0.9945, 0.4009], ["O", 0.6319, 0.0173, 0.618], ["Er", 0.337, 0.3877, 0.6451], ["Al", 0.2841, 0.2756, 0.3356], ["Al", 0.8794, 0.2673, 0.7387], ["Al", 0.0059, 0.2993, 0.3897], ["O", 0.2948, 0.5928, 0.4496], ["O", 0.9301, 0.3488, 0.5557], ["Er", 0.6125, 0.7598, 0.4271], ["O", 0.4786, 0.8927, 0.2443], ["O", 0.0679, 0.4803, 0.3711], ["Al", 0.2882, 0.7839, 0.331], ["Al", 0.9918, 0.558, 0.3264], ["O", 0.5404, 0.0633, 0.5282], ["Al", 0.0265, 0.6344, 0.8084], ["Al", 0.1664, 0.6083, 0.4231], ["O", 0.0186, 0.8971, 0.7437], ["O", 0.1492, 0.6564, 0.2963], ["Al", 0.8406, 0.802, 0.7349], ["Al", 0.4631, 0.744, 0.2652], ["Er", 0.2443, 0.5768, 0.7407], ["O", 0.6187, 0.2494, 0.8436], ["Al", 0.5948, 0.8302, 0.7669], ["O", 0.5136, 0.0955, 0.7025], ["Al", 0.6511, 0.7567, 0.5392], ["Al", 0.4972, 0.6982, 0.6599], ["O", 0.3025, 0.3555, 0.4815], ["O", 0.28, 0.0448, 0.7184], ["Er", 0.5444, 0.036, 0.8595], ["O", 0.0238, 0.5683, 0.4658], ["O", 0.6765, 0.0082, 0.3135], ["O", 0.3915, 0.4379, 0.3091], ["O", 0.156, 0.1816, 0.6821], ["O", 0.4701, 0.4495, 0.5798], ["Al", 0.1163, 0.9827, 0.4957], ["O", 0.5845, 0.8486, 0.6981], ["Er", 0.6671, 0.5415, 0.6195], ["O", 0.4844, 0.3027, 0.765], ["H", 0.0374, 0.874, 0.3449], ["H", 0.1402, 0.0128, 0.3167], ["H", 0.963, 0.3243, 0.2716], ["H", 0.3641, 0.5412, 0.2135], ["H", 0.5147, 0.4751, 0.8799], ["H", 0.7769, 0.1171, 0.9269], ["H", 0.9383, 0.9167, 0.9025], ["H", 0.3408, 0.8082, 0.9255]]}, "definitions": "The barrier for holes is the channel's valence edge less the insulator's, and that for electrons is the insulator's conduction edge less the channel's. By our own rule, the glass's valence edge passes over one filled level for every 20 anions, which in oxides usually puts it 0.2 to 0.7 eV under the highest, and with nitrogen can put it further. Its conduction edge passes over up to as many empty levels that are spread over fewer than ten atoms.", "run_times": ["r²SCAN and HSE06 on the channel in our DFT code, 2 runs (3 to 12 atoms): 24 to 45 s each on 16 vCPUs (AMD EPYC, Intel Xeon).", "melt, quench and vibrations of the glass with PET-MAD, 6 runs (115 atoms): 2,138 to 3,420 s each on 4 vCPUs (AMD EPYC).", "r²SCAN relaxation of the glass in our DFT code, 6 runs (115 atoms): 118 to 234 s each on 16 vCPUs (AMD EPYC, Intel Xeon).", "levels of the glass in our DFT code, once with HSE06 and twice with dielectric-dependent PBE0, 6 runs (115 atoms): 159 to 412 s each on 16 vCPUs (AMD EPYC, Intel Xeon).", "melt and quench of the film with PET-MAD, 16 runs (152 atoms): 2,171 to 4,158 s each on 4 vCPUs (AMD EPYC).", "relaxation of the sheet on the film with PET-MAD and D3, 16 runs (188 atoms): 579 to 1,018 s each on 4 vCPUs (AMD EPYC).", "r²SCAN+rVV10 relaxation of the stack in our DFT code, 16 runs (188 atoms): 88 to 176 s each on 16 vCPUs (AMD EPYC, Intel Xeon)."]}